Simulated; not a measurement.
{"material": "amorphous Dy₂Zr₂O₇ on monolayer MoS₂", "family": "amorphous insulators on monolayer channels", "design": {"channel": "MoS2", "host": "Zr", "guest": "Dy", "share": 0.5, "nitrogen": 0}, "what": "one cell of amorphous Dy₂Zr₂O₇", "formula": "Dy18Zr18O63", "method": "Quenched from the melt with the learned potential PET-MAD, which also gave the vibrations, and relaxed with its cell in r²SCAN (our DFT code). The gap with vibrations is from one snapshot, so its difference from the gap at rest is noisy. A gap is at Γ. It passes over one filled level for every 20 anions, and up to as many empty ones that are spread over fewer than ten atoms. The optical permittivity is from r²SCAN in VASP.", "check_against_measurements": {"summary": "This method failed its check, against 20 barriers for holes by photoemission on MoS₂ and WS₂ of one or more layers. A change of insulator was 1.31 eV off (root mean square), where 0.5 was allowed and predicting no change gives 1.28. The values were 1.0 eV off, and the worst, one each of TiO₂ and ZnO, 2.5 eV. Three changes of channel on silica were 0.95 eV off, against 0.57. Six conduction edges by internal photoemission were from 0.4 eV too low to 1.4 eV too high. These figures are from before hydrogen was tethered to the anions in the melt. The channel's gap, which the barrier for electrons subtracts, is unchecked, as are the density, the permittivity and the bonds.", "properties": {}}, "known_limit": "Where our DFT code holds a lanthanide's 4f shell in the core, it uses pslibrary's PAW files with an added f projector. That projector was set by agreement with VASP, so a repeat in VASP isn't wholly independent.", "caveats": ["The learned potential treated Dy as Y. DFT has Dy with its 4f shell in the core, so the edges leave out any 4f levels.", "By our own rule, a cell is partly crystallised if its cations' strongest Bragg peak is over half a perfect crystal's. Glassy ones have 0.15 to 0.4 of it, and some lie between.", "The hybrid's gaps of these glasses can miss those of real films by about 2 eV either way. Silica's is 9.9 eV against a measured 8.9 (Afanas'ev and Stesmans, 2000)."], "quench_ps": 14.4, "partly_crystallised": false, "density_g_cm3": 6.885, "optical_permittivity_zz": 4.135, "gap_ev": {"r2scan": 4.191, "hse06": 5.236, "dielectric_dependent_pbe0": 5.922, "dielectric_dependent_pbe0_with_vibrations": 5.7}, "cations": {"Dy": {"anions_around": 7.0, "median_bond_angstrom": 2.322}, "Zr": {"anions_around": 6.333, "median_bond_angstrom": 2.121}}, "largest_force_left_ev_angstrom": 0.049, "structure_from_learned_potential": {"lattice_angstrom": [[11.164, 0.0, 0.0], [0.0, 11.164, 0.0], [0.0, 0.0, 11.164]], "sites_fractional": [["O", 0.6604, 0.4001, 0.8817], ["Dy", 0.971, 0.5944, 0.4089], ["Dy", 0.6334, 0.9906, 0.5284], ["Dy", 0.709, 0.9933, 0.2156], ["O", 0.2917, 0.7467, 0.1566], ["O", 0.469, 0.6217, 0.6452], ["O", 0.848, 0.8669, 0.2546], ["Dy", 0.9426, 0.7681, 0.1181], ["Dy", 0.2589, 0.3394, 0.9011], ["Zr", 0.5421, 0.507, 0.7971], ["O", 0.3819, 0.5614, 0.2962], ["O", 0.5065, 0.6788, 0.8734], ["Dy", 0.0934, 0.436, 0.1349], ["Zr", 0.3464, 0.6729, 0.9957], ["O", 0.0835, 0.854, 0.0127], ["O", 0.6158, 0.606, 0.4239], ["O", 0.9636, 0.6125, 0.7716], ["O", 0.6987, 0.6289, 0.756], ["Zr", 0.8743, 0.1657, 0.545], ["O", 0.8692, 0.3674, 0.0585], ["Zr", 0.301, 0.8811, 0.5447], ["Dy", 0.8093, 0.9959, 0.8503], ["O", 0.3705, 0.4491, 0.7846], ["O", 0.6021, 0.9004, 0.837], ["O", 0.3264, 0.2193, 0.4426], ["Zr", 0.1277, 0.0282, 0.0005], ["O", 0.2395, 0.0355, 0.1553], ["Zr", 0.8456, 0.7094, 0.6649], ["O", 0.2782, 0.0438, 0.6141], ["Dy", 0.8503, 0.5318, 0.935], ["O", 0.5561, 0.1742, 0.5588], ["O", 0.2722, 0.5048, 0.0486], ["Zr", 0.2327, 0.6919, 0.3137], ["O", 0.1379, 0.5303, 0.3149], ["O", 0.6281, 0.4243, 0.1668], ["O", 0.263, 0.3306, 0.2131], ["O", 0.5842, 0.8203, 0.1831], ["Dy", 0.4399, 0.0239, 0.8886], ["O", 0.4203, 0.8528, 0.9992], ["O", 0.4938, 0.5986, 0.085], ["O", 0.4813, 0.2545, 0.2142], ["O", 0.103, 0.266, 0.0119], ["Zr", 0.9688, 0.4275, 0.6613], ["O", 0.5761, 0.394, 0.6561], ["O", 0.0285, 0.2815, 0.5556], ["O", 0.9611, 0.1488, 0.7698], ["Dy", 0.0894, 0.7895, 0.8199], ["O", 0.3121, 0.6808, 0.4823], ["O", 0.817, 0.5129, 0.308], ["Dy", 0.7057, 0.433, 0.498], ["O", 0.9329, 0.7565, 0.5138], ["O", 0.2854, 0.1358, 0.948], ["Zr", 0.6634, 0.2436, 0.7401], ["O", 0.5432, 0.0267, 0.3445], ["O", 0.0028, 0.3318, 0.2813], ["O", 0.1873, 0.7901, 0.6465], ["O", 0.8557, 0.5395, 0.5676], ["O", 0.0549, 0.7511, 0.2975], ["O", 0.4923, 0.0758, 0.0705], ["Dy", 0.962, 0.9064, 0.4056], ["O", 0.4216, 0.3241, 0.012], ["O", 0.7898, 0.2754, 0.415], ["O", 0.7474, 0.0886, 0.6683], ["O", 0.501, 0.1884, 0.7979], ["O", 0.7505, 0.6708, 0.0501], ["Zr", 0.6145, 0.7936, 0.0044], ["Zr", 0.9348, 0.2415, 0.9361], ["Zr", 0.3371, 0.1846, 0.1215], ["Zr", 0.1215, 0.1095, 0.6845], ["O", 0.7056, 0.8233, 0.6123], ["Dy", 0.6195, 0.2637, 0.0439], ["Zr", 0.8286, 0.3341, 0.2442], ["O", 0.809, 0.3207, 0.6453], ["Dy", 0.3894, 0.2761, 0.6372], ["O", 0.8025, 0.0312, 0.4306], ["Dy", 0.4019, 0.9106, 0.1984], ["O", 0.9027, 0.843, 0.7776], ["Dy", 0.2565, 0.5925, 0.6603], ["O", 0.9919, 0.59, 0.057], ["O", 0.4721, 0.8811, 0.6017], ["Dy", 0.1734, 0.3552, 0.4181], ["O", 0.2816, 0.8765, 0.365], ["O", 0.2119, 0.2604, 0.7271], ["O", 0.2396, 0.6649, 0.8513], ["O", 0.0202, 0.0464, 0.5398], ["O", 0.5278, 0.3838, 0.4153], ["O", 0.0935, 0.5135, 0.5605], ["Zr", 0.4234, 0.442, 0.1614], ["O", 0.7443, 0.1836, 0.1766], ["O", 0.7474, 0.1843, 0.8987], ["O", 0.9718, 0.3923, 0.8384], ["Zr", 0.5667, 0.7661, 0.7091], ["Zr", 0.4909, 0.2067, 0.3877], ["Dy", 0.655, 0.6098, 0.2262], ["O", 0.7441, 0.9189, 0.0244], ["O", 0.9543, 0.068, 0.9977], ["O", 0.1475, 0.9861, 0.8234], ["O", 0.3197, 0.4377, 0.54], ["Zr", 0.4503, 0.5487, 0.4637]]}, "structure_after_r2scan": {"lattice_angstrom": [[10.91, -0.105, -0.337], [-0.105, 11.001, -0.049], [-0.337, -0.049, 11.215]], "sites_fractional": [["O", 0.667, 0.3922, 0.8798], ["Dy", 0.9782, 0.5795, 0.4035], ["Dy", 0.6339, 0.9865, 0.5145], ["Dy", 0.7282, 0.9996, 0.2126], ["O", 0.2967, 0.7736, 0.1588], ["O", 0.4706, 0.6181, 0.6427], ["O", 0.8394, 0.8503, 0.2656], ["Dy", 0.9195, 0.7664, 0.112], ["Dy", 0.2261, 0.3898, 0.8914], ["Zr", 0.548, 0.5031, 0.7924], ["O", 0.4192, 0.5987, 0.2869], ["O", 0.5104, 0.6758, 0.8628], ["Dy", 0.091, 0.4575, 0.1451], ["Zr", 0.3498, 0.6722, 0.0074], ["O", 0.0598, 0.8507, 0.0111], ["O", 0.6237, 0.6094, 0.4449], ["O", 0.9703, 0.5914, 0.7622], ["O", 0.7069, 0.6216, 0.7508], ["Zr", 0.8743, 0.1661, 0.5295], ["O", 0.8857, 0.3862, 0.0684], ["Zr", 0.2879, 0.8834, 0.5619], ["Dy", 0.8074, 0.9774, 0.8371], ["O", 0.3761, 0.4338, 0.7749], ["O", 0.6085, 0.8975, 0.8326], ["O", 0.3164, 0.2054, 0.4518], ["Zr", 0.1137, 0.0195, 0.9988], ["O", 0.2427, 0.0424, 0.1417], ["Zr", 0.8514, 0.6977, 0.6507], ["O", 0.2975, 0.0498, 0.6631], ["Dy", 0.8523, 0.5262, 0.92], ["O", 0.5601, 0.1747, 0.5475], ["O", 0.2705, 0.5232, 0.0798], ["Zr", 0.2287, 0.7156, 0.3103], ["O", 0.1668, 0.5433, 0.3277], ["O", 0.6248, 0.4231, 0.1685], ["O", 0.2667, 0.3408, 0.2324], ["O", 0.5948, 0.8349, 0.1712], ["Dy", 0.4012, 0.0162, 0.8612], ["O", 0.4206, 0.8511, 0.9836], ["O", 0.5031, 0.6083, 0.0784], ["O", 0.4674, 0.2403, 0.201], ["O", 0.125, 0.2904, 0.0361], ["Zr", 0.9809, 0.4151, 0.6637], ["O", 0.5777, 0.3869, 0.651], ["O", 0.016, 0.2828, 0.5306], ["O", 0.9954, 0.0983, 0.8511], ["Dy", 0.091, 0.7565, 0.8404], ["O", 0.3195, 0.7016, 0.4784], ["O", 0.8039, 0.5325, 0.3035], ["Dy", 0.699, 0.4251, 0.4976], ["O", 0.9508, 0.7479, 0.5134], ["O", 0.256, 0.1482, 0.9182], ["Zr", 0.6681, 0.2341, 0.734], ["O", 0.541, 0.0289, 0.3308], ["O", 0.9909, 0.3804, 0.297], ["O", 0.2061, 0.7794, 0.6721], ["O", 0.8627, 0.5262, 0.5592], ["O", 0.0431, 0.7354, 0.2826], ["O", 0.4747, 0.0839, 0.0377], ["Dy", 0.9809, 0.8978, 0.4059], ["O", 0.4012, 0.3466, 0.0102], ["O", 0.7761, 0.2762, 0.3979], ["O", 0.757, 0.0809, 0.6611], ["O", 0.5068, 0.1811, 0.797], ["O", 0.7472, 0.6614, 0.0428], ["Zr", 0.6183, 0.7893, 0.9948], ["Zr", 0.9285, 0.2332, 0.9763], ["Zr", 0.303, 0.2099, 0.0964], ["Zr", 0.1304, 0.0981, 0.7262], ["O", 0.7139, 0.8234, 0.6088], ["Dy", 0.5933, 0.2529, 0.0238], ["Zr", 0.8064, 0.355, 0.2351], ["O", 0.8146, 0.3102, 0.6415], ["Dy", 0.3801, 0.2668, 0.6445], ["O", 0.8101, 0.0295, 0.4151], ["Dy", 0.4191, 0.9396, 0.1663], ["O", 0.911, 0.823, 0.7784], ["Dy", 0.2663, 0.5865, 0.6588], ["O", 0.0036, 0.604, 0.0288], ["O", 0.4744, 0.8844, 0.5943], ["Dy", 0.173, 0.3548, 0.4185], ["O", 0.1963, 0.8898, 0.4028], ["O", 0.1817, 0.2789, 0.7192], ["O", 0.2353, 0.6097, 0.8591], ["O", 0.0198, 0.0428, 0.5811], ["O", 0.5127, 0.3907, 0.3857], ["O", 0.103, 0.5047, 0.5626], ["Zr", 0.4292, 0.4412, 0.181], ["O", 0.744, 0.1943, 0.1496], ["O", 0.7591, 0.1734, 0.8933], ["O", 0.9769, 0.3688, 0.8447], ["Zr", 0.5736, 0.7656, 0.7025], ["Zr", 0.4742, 0.2064, 0.3796], ["Dy", 0.6434, 0.6337, 0.2399], ["O", 0.7693, 0.9076, 0.0216], ["O", 0.9702, 0.0915, 0.0793], ["O", 0.1813, 0.9471, 0.8397], ["O", 0.3297, 0.4367, 0.5334], ["Zr", 0.4488, 0.5579, 0.4595]]}, "run_times": ["r²SCAN and HSE06 on the channel in our DFT code, 2 runs (3 to 12 atoms): 8 to 30 s each on 16 vCPUs (AMD EPYC, Intel Xeon).", "melt, quench and vibrations of the glass with PET-MAD, 6 runs (99 atoms): 1,645 to 2,192 s each on 4 vCPUs (AMD EPYC).", "r²SCAN relaxation of the glass in our DFT code, 6 runs (99 atoms): 100 to 491 s each on 16 vCPUs (AMD EPYC, Intel Xeon).", "levels of the glass in our DFT code, once with HSE06 and twice with dielectric-dependent PBE0, 6 runs (99 atoms): 226 to 477 s each on 16 vCPUs (AMD EPYC, Intel Xeon).", "melt and quench of the film with PET-MAD, 16 runs (122 atoms): 630 to 2,782 s each on 4 vCPUs (AMD EPYC, Intel Xeon).", "relaxation of the sheet on the film with PET-MAD and D3, 16 runs (158 atoms): 476 to 1,164 s each on 4 vCPUs (AMD EPYC).", "r²SCAN+rVV10 relaxation of the stack in our DFT code, 16 runs (158 atoms): 69 to 206 s each on 16 vCPUs (AMD EPYC, Intel Xeon)."]}